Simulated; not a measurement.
{"formula": "CdF2", "space_group": "Fm-3m", "property": "Seebeck coefficient against doping and temperature", "of": {"carriers": "electrons"}, "method": {"name": "Boltzmann equation at a constant relaxation time, on r²SCAN's bands with spin–orbit coupling", "program": "Our DFT code and BoltzTraP2 26.3.1", "known_error": "In our only tests with gaps over 1 eV in r²SCAN, on three oxides and TiCoSb, whose gaps reach 2.2 eV, it fell short of all 14 measured coefficients, typically by a third."}, "notes": ["BoltzTraP2 interpolated the bands from 126 k-points that symmetry leaves distinct, and misses further points near the edges by about 1 meV.", "Each mass is that of one parabolic band with as many electrons and the same conductivity or Seebeck coefficient.", "While one sign of carrier conducts, the coefficient depends on how the relaxation time changes with energy, and not on its length. The second set of values has scattering in proportion to the density of states, which in doped crystals missed measurements by more, nearly always falling short, and sometimes had the wrong sign.", "The highest power factor is sought among the dopings of 10¹⁷ to 10²¹ per cm³ that give the coefficient the carriers' own sign, and leave the Fermi level within 0.5 eV of the gap.", "Doping only moves the Fermi level in the static crystal's bands, which is crude at 10²¹ per cm³. Phonon drag and polarons are left out, and whether the crystal can be so doped or so heated isn't calculated.", "The remaining notes are on the crystal's structure and ground state.", "The gap of a halide in r²SCAN is typically 25 to 35% too narrow, by our tests."], "caution": "Some of these results are doubtful; see the notes after them.", "values": {"net_doping_per_cm3": [1e+18, 1e+19, 1e+20, 1e+21], "seebeck_coefficient_microvolt_per_K": {"300 K": [-378, -189, -56, null], "600 K": [-467, -273, -106, null], "900 K": [-521, -324, -145, null]}, "seebeck_coefficient_with_scattering_by_density_of_states_microvolt_per_K": {"300 K": [-329, -149, -36, null], "600 K": [-420, -228, -73, null], "900 K": [-472, -277, -105, null]}, "conductivity_over_relaxation_time_1e18_per_ohm_m_s": {"300 K": [0.069, 0.68, 6.6, null], "600 K": [0.067, 0.67, 6.5, null], "900 K": [0.066, 0.66, 6.4, null]}, "fermi_level_above_the_conduction_band_bottom_eV": {"300 K": [-0.05, 0.02, 0.19, null], "600 K": [-0.15, -0.02, 0.17, null], "900 K": [-0.27, -0.09, 0.15, null]}, "conductivity_mass_in_electron_masses": {"300 K": [0.41, 0.41, 0.43, null], "600 K": [0.42, 0.42, 0.43, null], "900 K": [0.43, 0.43, 0.44, null]}, "seebeck_mass_in_electron_masses": {"300 K": [0.41, 0.41, 0.41, null], "600 K": [0.41, 0.41, 0.41, null], "900 K": [0.41, 0.41, 0.42, null]}, "highest_power_factor_over_relaxation_time_1e10_W_per_m_K2_s": {"300 K": 2.7, "600 K": 7.4, "900 K": 13}, "doping_at_that_power_factor_per_cm3": {"300 K": 2e+19, "600 K": 7e+19, "900 K": 1e+20}, "seebeck_coefficient_at_that_power_factor_microvolt_per_K": {"300 K": -130, "600 K": -131, "900 K": -132}, "gap_of_these_bands_eV": 3.79}, "structure": {"cell": {"a": 5.389}, "sites": [["Cd", "4a", 0, 0, 0], ["F", "8c", 0.25, 0.25, 0.25]], "relaxed_in": "r²SCAN", "starting_structure": "a measured one from the Crystallography Open Database"}, "ground_state": {"method": "r²SCAN", "program": "our DFT code", "energy_above_hull_meV_per_atom": 0, "magnetic_order": "none"}, "notes_on_the_results": {"notes": ["The bands have a gap of 3.79 eV, against a gap of 3.79 eV without spin–orbit coupling.", "Within 0.3 eV of their bottom, the conduction bands have minima at Γ (one valley).", "A null Seebeck coefficient at one doping is where the Fermi level would lie over 0.5 eV beyond the gap, which wasn't calculated.", "The remaining notes are on the crystal's structure and ground state.", "Only estimates put some other structures of this formula higher, so one may still be lower. They rest on stored DFT results in our DFT code's r²SCAN+rVV10 and VASP's r²SCAN+D4, shifted by a fit to the scale of our DFT code's r²SCAN. Only the shift depends on structures that a learned potential relaxed."]}, "run_times": {"this_property": ["Our DFT code, r²SCAN+SOC single point with band energies, 3 runs (3 atoms, 6×6×6 k-mesh): from 7 s (bands at 8 k-points) to 9 s (bands at 113 k-points) on 4 vCPUs (Intel Xeon), summing to 24 s.", "BoltzTraP2, band interpolation and Boltzmann transport (3 atoms, 7 bands, 126 irreducible k-points): 12 s on 4 vCPUs (Intel Xeon).", "BoltzTraP2, band interpolation and search for valleys (3 atoms, 7 bands, 126 irreducible k-points): 4 s on 4 vCPUs (Intel Xeon).", "Together these used 2.7 vCPU-minutes."]}}